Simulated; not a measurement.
{"series": "Binding of CH₅N, to give M(II) with 1 × methylamine, at a net charge of +2", "what_changes": "the element M", "about": "These values are gathered from the members' own records, and the series may have further members that aren't given here. A pair of members is compared in the methods that have both. The methods disagree on it if two put it in opposite orders, each by more than any stated margin, and it's otherwise too close to tell if one is within that margin. Signs are counted likewise. A percentage is null where the mean size is within the margin. Agreement between methods doesn't show that they're right.", "quantities": [{"quantity": "log₁₀ K of binding, with 12 outer waters", "methods_and_checks": ["Single points in def2-TZVPD and SMD water, with any CCSD(T) in a local approximation (DLPNO) and near its basis limit, on B3LYP-D4's structures and vibrations of the lowest forms that a learned potential proposed, at 25 °C. Any CCSD(T) has ωB97M-V's outer waters. All methods share their arrangements, which scatter by about 6 kJ/mol a solute, so small differences between members may be chance. Against 553 binding constants that were measured, or follow from measured constants, ωB97M-V's values with 12 outer waters were 2.5 powers of ten off on average (50% of their mean size), with a mean error of +1.8. The other methods' average misses were: PBE0-D3(BJ) 3.3, r²SCAN-D4 2.9, CCSD(T) 2.5 (on 131). Between like-charged cases that differ only in the ion or the ligand, the 2741 changes were off by 67% of their measured mean size, and 92% of the 1754 of a power of ten or more had the right sign. Within one oxidation state, the 2708 changes were off by 67% of their measured mean size, and 92% of the 1736 of a power of ten or more had the right sign. The check of ωB97M-V, whose marks were 2 powers of ten, 50% and 85%, was missed."], "members": [{"member": "Co", "note": "[Co(H₂O)₆]²⁺ + CH₅N ⇌ [Co(CH₅N)(H₂O)₅]²⁺ + H₂O.", "ωB97M-V": 4.1, "PBE0-D3(BJ)": 4.5, "r²SCAN-D4": 3.9}, {"member": "Ni", "note": "[Ni(H₂O)₆]²⁺ + CH₅N ⇌ [Ni(CH₅N)(H₂O)₅]²⁺ + H₂O.", "ωB97M-V": 5.0, "PBE0-D3(BJ)": 5.8, "r²SCAN-D4": 5.3}, {"member": "Cu", "note": "[Cu(H₂O)₆]²⁺ + CH₅N ⇌ [Cu(CH₅N)(H₂O)₅]²⁺ + H₂O.", "ωB97M-V": 7.0, "PBE0-D3(BJ)": 7.9, "r²SCAN-D4": 7.9}, {"member": "Zn", "note": "[Zn(H₂O)₆]²⁺ + CH₅N ⇌ [Zn(CH₅N)(H₂O)₅]²⁺ + H₂O.", "ωB97M-V": 4.2, "PBE0-D3(BJ)": 4.1, "r²SCAN-D4": 3.3, "CCSD(T)": 4.5}], "agreement": {"margin": 0.5, "all methods": {"on_each_member's_sign": {"agree": 4, "disagree": 0}, "on_each_pair's_order": {"agree": 5, "disagree": 0, "too_close_to_tell": 1}}, "PBE0-D3(BJ) against ωB97M-V": {"on_each_member's_sign": {"agree": 4, "disagree": 0}, "on_each_pair's_order": {"agree": 5, "disagree": 0, "too_close_to_tell": 1}, "mean_difference": 0.5, "mean_absolute_difference_as_percent_of_the_mean_size": 10.8, "mean_absolute_difference_in_changes_between_members_as_percent_of_their_mean_size": 35.8}, "r²SCAN-D4 against ωB97M-V": {"on_each_member's_sign": {"agree": 4, "disagree": 0}, "on_each_pair's_order": {"agree": 5, "disagree": 0, "too_close_to_tell": 1}, "mean_difference": 0.025, "mean_absolute_difference_as_percent_of_the_mean_size": 11.3, "mean_absolute_difference_in_changes_between_members_as_percent_of_their_mean_size": 62.1}}}, {"quantity": "log₁₀ K of binding, with no outer waters", "methods_and_checks": ["Single points in def2-TZVPD and SMD water, with any CCSD(T) in a local approximation (DLPNO) and near its basis limit, on B3LYP-D4's structures and vibrations of the lowest forms that a learned potential proposed, at 25 °C. Each species' form was chosen by ωB97M-V, allowing for outer waters, and so needn't be its lowest without them, or in another method. Against 553 binding constants that were measured, or follow from measured constants, ωB97M-V's values with no outer waters were 9.3 powers of ten off on average (185% of their mean size), with a mean error of +9.3. The other methods' average misses were: PBE0-D3(BJ) 10.0, r²SCAN-D4 10.1, LC-ωPBE-D3(BJ) 10.4, CCSD(T) 9.1 (on 188). Between like-charged cases that differ only in the ion or the ligand, the 2741 changes were off by 121% of their measured mean size, and 93% of the 1754 of a power of ten or more had the right sign. Within one oxidation state, the 2708 changes were off by 120% of their measured mean size, and 93% of the 1736 of a power of ten or more had the right sign. The check of ωB97M-V, whose marks were 2 powers of ten, 50% and 85%, was missed."], "members": [{"member": "Co", "note": "[Co(H₂O)₆]²⁺ + CH₅N ⇌ [Co(CH₅N)(H₂O)₅]²⁺ + H₂O.", "ωB97M-V": 3.6, "PBE0-D3(BJ)": 4.1, "r²SCAN-D4": 3.7, "LC-ωPBE-D3(BJ)": 4.6}, {"member": "Ni", "note": "[Ni(H₂O)₆]²⁺ + CH₅N ⇌ [Ni(CH₅N)(H₂O)₅]²⁺ + H₂O.", "ωB97M-V": 4.9, "PBE0-D3(BJ)": 5.6, "r²SCAN-D4": 5.3, "LC-ωPBE-D3(BJ)": 6.3}, {"member": "Cu", "note": "[Cu(H₂O)₆]²⁺ + CH₅N ⇌ [Cu(CH₅N)(H₂O)₅]²⁺ + H₂O.", "ωB97M-V": 7.3, "PBE0-D3(BJ)": 8.1, "r²SCAN-D4": 8.7, "LC-ωPBE-D3(BJ)": 8.9}, {"member": "Zn", "note": "[Zn(H₂O)₆]²⁺ + CH₅N ⇌ [Zn(CH₅N)(H₂O)₅]²⁺ + H₂O.", "ωB97M-V": 3.5, "PBE0-D3(BJ)": 4.0, "r²SCAN-D4": 3.5, "LC-ωPBE-D3(BJ)": 4.4, "CCSD(T)": 3.8}], "agreement": {"margin": 0.5, "all methods": {"on_each_member's_sign": {"agree": 4, "disagree": 0}, "on_each_pair's_order": {"agree": 5, "disagree": 0, "too_close_to_tell": 1}}, "PBE0-D3(BJ) against ωB97M-V": {"on_each_member's_sign": {"agree": 4, "disagree": 0}, "on_each_pair's_order": {"agree": 5, "disagree": 0, "too_close_to_tell": 1}, "mean_difference": 0.625, "mean_absolute_difference_as_percent_of_the_mean_size": 13.0, "mean_absolute_difference_in_changes_between_members_as_percent_of_their_mean_size": 8.7}, "r²SCAN-D4 against ωB97M-V": {"on_each_member's_sign": {"agree": 4, "disagree": 0}, "on_each_pair's_order": {"agree": 5, "disagree": 0, "too_close_to_tell": 1}, "mean_difference": 0.475, "mean_absolute_difference_as_percent_of_the_mean_size": 9.8, "mean_absolute_difference_in_changes_between_members_as_percent_of_their_mean_size": 35.4}, "LC-ωPBE-D3(BJ) against ωB97M-V": {"on_each_member's_sign": {"agree": 4, "disagree": 0}, "on_each_pair's_order": {"agree": 5, "disagree": 0, "too_close_to_tell": 1}, "mean_difference": 1.23, "mean_absolute_difference_as_percent_of_the_mean_size": 25.4, "mean_absolute_difference_in_changes_between_members_as_percent_of_their_mean_size": 19.7}}}, {"quantity": "the product's shortest bond from the centre to that ligand, in Å", "methods_and_checks": ["B3LYP-D4 in C-PCM water, with no outer waters. Each species' form was chosen by ωB97M-V, allowing for outer waters, and so needn't be its lowest without them, or in another method."], "members": [{"member": "Co", "note": "In [Co(CH₅N)(H₂O)₅]²⁺.", "B3LYP-D4": 2.119}, {"member": "Ni", "note": "In [Ni(CH₅N)(H₂O)₅]²⁺.", "B3LYP-D4": 2.069}, {"member": "Cu", "note": "In [Cu(CH₅N)(H₂O)₅]²⁺.", "B3LYP-D4": 1.985}, {"member": "Zn", "note": "In [Zn(CH₅N)(H₂O)₅]²⁺.", "B3LYP-D4": 2.086}]}]}